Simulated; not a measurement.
{"formula": "Co2(CO3)Cl2", "space_group": "P2_1/m", "property": "band gap", "method": {"name": "HSE06, without phonons or spin–orbit coupling", "program": "dft", "known_error": "In our tests on 44 magnetic insulators of 3d metals, HSE06 missed the measured gap, mostly an edge of absorption, by 0.7 eV on average, and was usually too wide."}, "notes": ["Whether the gap is direct is judged in the zone of the magnetic cell, which is twice as large as the crystal's primitive cell and folds its bands.", "Excitations within a partly filled d shell can absorb light far below this gap.", "The remaining notes are on the crystal's structure and ground state.", "r²SCAN+U+rVV10 can choose the wrong magnetic order, or give one to a crystal that really has none."], "structure": {"cell": {"a": 4.761, "b": 5.947, "c": 8.343, "beta": 101.28}, "sites": [["Co", "2a", 0, 0, 0], ["Co", "2e", 0.2815, 0.25, 0.7213], ["C", "2e", 0.5553, 0.25, 0.1334], ["O", "2e", 0.2796, 0.25, 0.0954], ["O", "4f", 0.3058, 0.5631, 0.8528], ["Cl", "2e", 0.244, 0.25, 0.4575], ["Cl", "2e", 0.8056, 0.25, 0.7801]], "relaxed_in": "r²SCAN+U+rVV10 (U = 2.3 eV on Co)", "starting_structure": "a calculated one from the Open Quantum Materials Database"}, "values": {"band_gap_eV": 3.35, "gap_type": "indirect, but nearly direct", "least_direct_gap_eV": 3.36, "sizes_of_the_largest_moments_within_atomic_spheres_μB": {"Co": 2.6}}, "ground_state": {"method": "r²SCAN+U+rVV10", "program": "dft", "energy_above_hull_meV_per_atom": 163, "band_gap_eV": 2.25, "magnetic_order": "antiferromagnetic"}, "notes_on_the_results": {"notes": ["The remaining notes are on the crystal's structure and ground state.", "Started from a learned potential's guess instead, DFT relaxes the crystal into another form, with space group P2_1/m and 14.49 Å³ per atom, which is 6 meV per atom lower.", "Another structure of this formula, one from OQMD in space group P2_1/m too, with much the same sites, lies 6 meV per atom below the crystal."]}, "run_times": {"this_property": ["HSE06 single point with band energies (32 atoms, 18 k-points, bands at 8 k-points, spin-polarised): 3.0 min on 16 vCPUs (Intel Xeon)."]}}